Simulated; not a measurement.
{"formula": "Ba2Pd(PO4)2", "space_group": "C2/m", "property": "surface energy and band edges", "of": {"face": "(0 0 1)", "termination": "O, with O at 0.15 Å and Ba at 0.39 Å beneath it as cut"}, "method": {"name": "r²SCAN on a slab, with HSE06 for the band edges that are marked so", "program": "dft", "known_error": "In our tests on ten faces, ionisation energies were on average 0.4 eV off in HSE06 and 0.8 in r²SCAN, and up to 1.1 and 1.7 too low (MgO), and seven faces' affinities 0.3 and 0.4 eV off on average, and up to 0.9 and 1.2; the surface energy is untested."}, "notes": ["The cut breaks 12.6 Ba–O (2.74 to 2.98 Å) bonds per nm², for the two new faces together.", "The slab is bare and stoichiometric. A learned potential (PET-OMat) chose its cut and starting positions, from which r²SCAN relaxed it, with its middle held. A reconstruction may have been missed.", "The remaining notes are on the crystal's structure and ground state.", "In our tests on compounds of Rh, Ir, Pd, Pt or Au with oxygen or a halogen, the gap in r²SCAN was typically 30 to 50% narrower than HSE06's, which may itself be too wide."], "values": {"surface_energy_J_per_m2": 0.36, "ionisation_energy_eV": 5.31, "electron_affinity_eV": 3.39, "ionisation_energy_hse06_eV": 6.38, "electron_affinity_hse06_eV": 2.78, "gap_at_face_eV": 1.93, "tensile_surface_stress_averaged_over_directions_N_per_m": 0.9, "outer_atoms_move_out_from_slab_middle_A": {"O": -0.04}}, "structure": {"cell": {"a": 12.248, "b": 5.196, "c": 6.909, "beta": 104.83}, "sites": [["Ba", "4i", 0.3283, 0, 0.2867], ["Pd", "2a", 0, 0, 0], ["P", "4i", 0.3644, 0, 0.7949], ["O", "4i", 0.2446, 0, 0.6554], ["O", "4i", 0.453, 0, 0.6777], ["O", "8j", 0.1274, 0.2598, 0.0648]], "relaxed_in": "r²SCAN", "starting_structure": "a calculated one, made by putting other elements into a structure from the Materials Project or the Crystallography Open Database and relaxing it with the learned potential PET-OMat", "slab": {"atoms": 39, "thickness_A": 20.0, "surface_cell": {"a": 5.2, "b": 6.65, "gamma": 113.0}}}, "ground_state": {"method": "r²SCAN", "program": "dft", "energy_above_hull_meV_per_atom": 6, "magnetic_order": "none"}, "run_times": {"this_property": ["The learned potential PET-OMat, first guess at the structure, which DFT may not use (13 atoms): 17 s on 4 vCPUs (Intel Xeon).", "The learned potential PET-OMat, screening and relaxations of candidate slabs, 3 runs (at most 128 atoms): from 74 s (1 face) to 8.9 min (15 faces) on 16 vCPUs, summing to 13 min.", "r²SCAN relaxation in a fixed cell, 6 runs (cell with vacuum): from 17 s (26 atoms, 16 k-points, 6 steps) to 39 s (65 atoms, 6 k-points, 6 steps) on 16 vCPUs, summing to 2.9 min.", "r²SCAN single point, 7 runs: from 14 s (13 atoms, 4×4×4 k-mesh) to 39 s (39 atoms, 4 k-points, cell with vacuum) on 4 vCPUs, summing to 2.8 min.", "r²SCAN single point, 5 runs (cell with vacuum): from 14 s (39 atoms, 16 k-points) to 49 s (65 atoms, 12 k-points) on 16 vCPUs, summing to 2.1 min.", "r²SCAN single point with band energies, 3 runs (cell with vacuum): from 38 s (39 atoms, 16 k-points, bands at 26 k-points) to 58 s (65 atoms, 12 k-points, bands at 20 k-points) on 16 vCPUs, summing to 2.3 min.", "r²SCAN single point with band energies, 2 runs (13 atoms, bands at 1 k-point): 11 s (36 k-points) and 12 s (48 k-points) on 4 vCPUs (AMD EPYC).", "HSE06 single point with band energies (13 atoms, 48 k-points, bands at 1 k-point): 17 s on 16 vCPUs (Intel Xeon).", "HSE06 single point, 3 runs (cell with vacuum): from 27 s (26 atoms, 9 k-points) to 60 s (39 atoms, 9 k-points) on 16 vCPUs (AMD EPYC), summing to 2.2 min.", "Together these used 6.2 vCPU-hours.", "These runs were for 3 cuts of its faces together."]}}